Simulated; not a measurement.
{"material": "amorphous SiO₂/largely crystalline HfO₂ with an oxide layer of 50% Ta and 50% Tl", "family": "dipole layers between amorphous silica and largely crystalline hafnia", "design": {"dopant": "Tl", "codopant": "Ta", "share": 50}, "added_cations_1e14_per_cm2": {"Ta": 3.63, "Tl": 3.63}, "method": "Learned potentials made this structure. NEP89 quenched the two films, and PET-MAD relaxed them, and then, with every mass set to 25 u, melted the middle of the stack at 5000 K, held it at 3200 K for 4.5 ps, cooled it to 1400 K in 9 ps and then to 100 K, and relaxed it. r²SCAN at 500 eV (PAW, Γ point, dipole correction) then relaxed it for up to 12 steps, towards 0.12 eV/Å. Atoms tagged 0 stayed where the potentials put them, and those tagged 2 moved as one body. The undoped stacks' and crystalline oxides' values were calculated beforehand in the DFT code, with the same PAW files. A threshold shift is the vacuum step of a blank, which is the same stack with a layer of HfO₂, less this stack's.", "check_against_measurements": "This method missed its check: for six elements, differences between mean shifts were 0.32 V off, where 0.25 was allowed and predicting no change gives 0.44. That supports a large change's direction, and not its size. The other quantities are unchecked. No measured shift was compared for Tl.", "limits": "There is no silicon channel, gate metal or fixed charge, and the layer was put at the interface by hand. The potentials have no explicit long-range electrostatics. PET-MAD's energies favour large dipoles more than r²SCAN's do, so it probably exaggerates differences between layers. The slab's free faces can set its gap. The melt's height is fixed by an assumed volume for each oxide, which the added thickness mostly repeats.", "note": "This is one small glass. Its step scatters from glass to glass by 0.6 to 1.2 V, depending on the layer, so only the mean of many is a prediction. A state's shares are as the DFT code divides it among the atoms, and another division would give other shares.", "zero_of_the_shifts": "The blank only adds HfO₂ to HfO₂, which should shift nothing, yet its vacuum step lies 0.26 ± 0.05 V from that of the stack with no layer, for an unknown cause. So the zero of these shifts is unsure by about that much, and those from the blank were mostly more negative than the measured ones.", "threshold_shift_of_all_cells_V": {"mean": -0.627, "standard_error": 0.073, "cells": 128, "mean_from_the_stack_with_no_layer": -0.362}, "r2SCAN": {"vacuum_step_hafnia_less_silica_eV": 0.418, "slab_gap_eV": 2.299, "highest_filled_state_shares": {"O": 0.95, "Si": 0.0, "Hf": 0.05, "Tl": 0.0, "Ta": 0.0}, "lowest_empty_state_shares": {"O": 0.52, "Si": 0.48, "Hf": 0.0, "Tl": 0.01, "Ta": 0.0}, "threshold_shift_V": -2.036, "largest_force_left_eV_per_angstrom": 0.586, "dopants": {"Ta": {"effective_coordination_number": 5.22, "oxygen_bond_angstrom": 1.955, "share_of_its_oxygens_on_Si": 0.18, "share_of_its_oxygens_on_Hf": 0.82}, "Tl": {"effective_coordination_number": 3.32, "oxygen_bond_angstrom": 2.612, "share_of_its_oxygens_on_Si": 0.67, "share_of_its_oxygens_on_Hf": 0.58}}, "Si_O_Si_bridges": 41, "oxygens_on_one_Si": 13, "O_O_bonds": 0}, "structure_from_the_learned_potentials": {"cell_angstrom": [10.5, 10.5, 30.0], "elements": "O O O O O O Si Si O Si Si O Si Si O O O Si O O O O O Si O Si O O O O O O Si O O Si Si Si O Si O O O O Si O O O Si O O Si Si Si O Si O O O Si O Si O O O Si O O O Si O O O Hf O Hf O O Hf O O O O O Hf Hf O O O O O O Hf O Hf O O O O Hf O O O O O O Hf Hf Hf Hf O O Hf O O O Hf Hf O O O Hf O O O Hf Hf Hf O Hf O O O Hf Hf O O Hf O O O O O Hf Tl O O O O Ta O O Tl Tl O Ta O Tl O O Ta O Ta O", "tags": "01001011010111000000111110000110010111011001010100001110001000111111111121122112221212221211211211112221111212112222212221212222212112111211211111111111111111111111", "positions_angstrom": [[6.141, 8.973, 7.675], [6.875, 2.874, 16.906], [9.391, 1.949, 9.435], [10.166, 5.298, 6.629], [1.117, 7.532, 10.049], [6.963, 2.756, 8.787], [8.341, 3.193, 9.543], [1.014, 2.627, 16.952], [1.742, 6.793, 5.857], [4.633, 8.649, 10.736], [8.683, 5.002, 7.235], [7.713, 0.349, 12.0], [7.414, 5.861, 14.153], [4.744, 10.4, 14.957], [5.403, 3.307, 6.83], [3.148, 7.397, 8.034], [1.824, 9.548, 8.358], [3.17, 6.574, 6.629], [3.683, 3.306, 8.807], [4.172, 9.455, 9.424], [6.09, 9.204, 11.031], [5.356, 0.138, 13.452], [9.78, 6.062, 11.06], [6.704, 3.752, 12.025], [4.692, 7.031, 10.582], [0.199, 6.823, 6.379], [8.494, 9.266, 6.951], [4.538, 7.1, 5.9], [6.724, 8.22, 5.38], [3.511, 8.879, 11.87], [1.488, 1.886, 10.373], [7.877, 6.436, 7.014], [0.592, 8.653, 8.945], [1.389, 4.613, 9.782], [10.077, 9.801, 9.428], [0.335, 1.235, 9.296], [0.871, 5.999, 10.638], [7.557, 9.803, 10.722], [7.638, 0.006, 9.189], [8.412, 6.94, 11.351], [1.064, 8.696, 13.384], [3.407, 5.007, 6.88], [8.854, 4.558, 8.808], [1.764, 6.041, 12.006], [5.357, 8.448, 6.318], [7.968, 6.828, 12.919], [4.016, 9.436, 6.66], [7.413, 1.383, 14.559], [8.147, 7.855, 6.169], [7.968, 3.675, 6.549], [6.979, 1.038, 6.842], [7.304, 10.127, 7.662], [6.682, 1.014, 13.12], [5.722, 5.847, 10.206], [6.072, 2.336, 12.41], [4.506, 4.257, 7.796], [0.11, 7.644, 7.781], [5.345, 5.358, 8.71], [8.551, 8.517, 10.957], [3.329, 9.028, 8.108], [9.567, 7.525, 5.401], [6.842, 2.643, 7.177], [8.017, 3.51, 11.084], [1.324, 1.106, 16.485], [3.439, 7.228, 14.294], [6.798, 1.421, 16.166], [5.566, 4.618, 11.256], [5.39, 9.065, 15.523], [7.248, 6.361, 10.362], [2.023, 3.114, 9.254], [3.004, 8.268, 17.044], [1.13, 2.204, 8.124], [10.396, 3.525, 24.619], [4.724, 7.282, 16.044], [6.947, 5.236, 20.951], [10.394, 10.215, 23.093], [5.145, 9.097, 22.806], [8.345, 5.182, 18.613], [3.511, 3.87, 19.426], [5.144, 6.375, 22.607], [5.145, 3.845, 22.797], [6.892, 3.526, 24.616], [1.288, 7.739, 18.858], [8.644, 9.1, 22.8], [4.926, 0.798, 20.211], [6.894, 4.964, 23.087], [10.397, 6.331, 24.558], [10.392, 1.082, 24.57], [8.174, 2.724, 19.624], [1.644, 9.095, 22.802], [10.235, 5.087, 20.757], [1.702, 2.98, 18.488], [1.644, 7.623, 24.19], [1.193, 10.329, 18.785], [2.614, 10.301, 17.288], [8.645, 3.85, 22.804], [8.594, 5.61, 15.244], [6.075, 6.286, 14.91], [1.488, 3.624, 15.784], [5.286, 6.591, 20.429], [5.152, 1.124, 22.609], [8.644, 6.378, 22.604], [3.391, 8.771, 24.62], [3.292, 10.384, 21.014], [5.332, 2.656, 19.443], [8.914, 7.71, 18.756], [6.74, 3.83, 18.648], [1.644, 2.376, 24.195], [8.603, 6.465, 20.474], [5.144, 7.624, 24.193], [0.404, 7.299, 16.223], [6.94, 0.526, 20.991], [10.397, 4.962, 23.087], [3.395, 6.329, 24.562], [1.649, 6.372, 22.604], [10.393, 8.773, 24.617], [3.394, 10.21, 23.092], [1.913, 6.702, 20.542], [6.894, 6.332, 24.561], [6.895, 8.774, 24.619], [8.646, 1.13, 22.609], [1.767, 1.148, 20.329], [1.646, 3.843, 22.8], [10.452, 2.251, 20.369], [3.396, 3.523, 24.617], [3.395, 4.961, 23.087], [8.644, 7.628, 24.189], [5.146, 2.378, 24.191], [3.397, 1.081, 24.562], [10.337, 9.007, 19.51], [1.64, 1.123, 22.612], [5.171, 5.141, 18.917], [3.46, 5.133, 21.017], [6.895, 10.216, 23.094], [9.183, 6.527, 16.937], [9.946, 2.792, 17.335], [2.355, 5.524, 18.932], [8.645, 2.377, 24.196], [3.61, 7.657, 20.496], [10.385, 7.662, 20.952], [6.899, 1.083, 24.569], [0.212, 5.406, 17.786], [3.512, 0.878, 18.628], [10.062, 3.836, 19.075], [1.481, 0.724, 13.638], [10.369, 10.425, 21.021], [5.766, 9.99, 18.929], [7.19, 4.432, 13.392], [7.419, 0.159, 16.943], [2.42, 7.672, 12.872], [8.133, 8.222, 16.538], [5.888, 7.559, 17.741], [10.264, 3.914, 14.084], [9.35, 9.762, 15.21], [6.91, 7.774, 20.187], [1.83, 6.609, 17.328], [3.344, 5.776, 16.516], [3.696, 3.918, 14.842], [8.646, 10.229, 19.197], [5.201, 1.19, 15.876], [8.707, 1.107, 20.526], [3.15, 2.489, 20.759], [7.125, 8.935, 18.164], [3.158, 10.366, 15.162]]}, "structure_after_r2SCAN": {"cell_angstrom": [10.5, 10.5, 30.0], "elements": "O O O O O O Si Si O Si Si O Si Si O O O Si O O O O O Si O Si O O O O O O Si O O Si Si Si O Si O O O O Si O O O Si O O Si Si Si O Si O O O Si O Si O O O Si O O O Si O O O Hf O Hf O O Hf O O O O O Hf Hf O O O O O O Hf O Hf O O O O Hf O O O O O O Hf Hf Hf Hf O O Hf O O O Hf Hf O O O Hf O O O Hf Hf Hf O Hf O O O Hf Hf O O Hf O O O O O Hf Tl O O O O Ta O O Tl Tl O Ta O Tl O O Ta O Ta O", "tags": "01001011010111000000111110000110010111011001010100001110001000111111111121122112221212221211211211112221111212112222212221212222212112111211211111111111111111111111", "positions_angstrom": [[6.141, 8.973, 7.675], [7.228, 2.774, 16.654], [9.391, 1.949, 9.435], [10.166, 5.298, 6.629], [1.146, 7.531, 10.024], [6.963, 2.756, 8.787], [8.346, 3.187, 9.534], [1.274, 2.161, 16.518], [1.742, 6.793, 5.857], [4.702, 8.644, 10.718], [8.683, 5.002, 7.235], [7.952, 0.241, 11.868], [7.519, 5.643, 14.01], [5.16, 10.132, 14.959], [5.403, 3.307, 6.83], [3.148, 7.397, 8.034], [1.824, 9.548, 8.358], [3.17, 6.574, 6.629], [3.683, 3.306, 8.807], [4.172, 9.455, 9.424], [6.196, 9.139, 10.927], [5.867, -0.29, 13.477], [9.853, 5.975, 10.972], [6.635, 3.564, 11.95], [4.723, 7.002, 10.621], [0.199, 6.823, 6.379], [8.494, 9.266, 6.951], [4.538, 7.1, 5.9], [6.724, 8.22, 5.38], [3.626, 8.942, 11.869], [1.502, 1.909, 10.363], [7.877, 6.436, 7.014], [0.592, 8.653, 8.945], [1.436, 4.615, 9.718], [10.077, 9.801, 9.428], [0.346, 1.268, 9.298], [0.952, 5.985, 10.615], [7.679, 9.695, 10.647], [7.638, 0.006, 9.189], [8.463, 6.796, 11.257], [1.359, 8.555, 13.511], [3.407, 5.007, 6.88], [8.854, 4.558, 8.808], [1.892, 6.013, 11.931], [5.357, 8.448, 6.318], [8.03, 6.648, 12.805], [4.016, 9.436, 6.66], [7.71, 1.426, 14.301], [8.147, 7.855, 6.169], [7.968, 3.675, 6.549], [6.979, 1.038, 6.842], [7.304, 10.127, 7.662], [6.913, 0.847, 12.99], [5.714, 5.778, 10.228], [6.111, 2.062, 12.244], [4.506, 4.257, 7.796], [0.11, 7.644, 7.781], [5.345, 5.358, 8.71], [8.62, 8.366, 10.838], [3.329, 9.028, 8.108], [9.567, 7.525, 5.401], [6.842, 2.643, 7.177], [8.005, 3.466, 11.066], [1.503, 0.61, 16.07], [3.835, 7.12, 14.123], [7.116, 1.374, 15.894], [5.518, 4.478, 11.189], [5.744, 8.913, 15.876], [7.256, 6.237, 10.316], [2.036, 3.119, 9.237], [3.197, 7.869, 16.824], [1.127, 2.214, 8.11], [10.614, 2.985, 24.191], [4.946, 6.987, 16.055], [7.139, 4.638, 20.425], [10.612, 9.675, 22.665], [5.362, 8.557, 22.378], [8.65, 4.832, 18.257], [3.72, 3.407, 18.994], [5.362, 5.835, 22.179], [5.363, 3.305, 22.369], [7.11, 2.986, 24.188], [1.416, 7.24, 18.501], [8.862, 8.56, 22.372], [5.146, 0.429, 19.866], [7.112, 4.424, 22.659], [10.615, 5.791, 24.13], [10.61, 0.542, 24.142], [8.455, 2.317, 19.236], [1.861, 8.555, 22.374], [10.55, 4.623, 20.314], [1.935, 2.543, 18.018], [1.861, 7.083, 23.762], [1.381, 9.854, 18.413], [2.814, 9.876, 16.966], [8.863, 3.31, 22.376], [8.757, 5.289, 14.97], [6.271, 6.153, 14.834], [1.807, 3.066, 15.304], [5.479, 6.217, 19.981], [5.37, 0.584, 22.181], [8.862, 5.838, 22.176], [3.609, 8.231, 24.193], [3.533, 9.894, 20.59], [5.558, 2.267, 19.069], [8.968, 7.378, 18.382], [6.96, 3.574, 18.507], [1.862, 1.836, 23.767], [8.78, 6.058, 20.097], [5.362, 7.084, 23.765], [0.56, 7.038, 15.932], [7.16, 0.139, 20.563], [10.614, 4.422, 22.659], [3.613, 5.789, 24.134], [1.867, 5.832, 22.176], [10.61, 8.232, 24.189], [3.612, 9.669, 22.664], [2.08, 6.18, 20.148], [7.112, 5.792, 24.133], [7.113, 8.233, 24.191], [8.863, 0.59, 22.181], [1.998, 0.649, 19.964], [1.864, 3.303, 22.372], [10.711, 1.78, 19.911], [3.614, 2.983, 24.19], [3.613, 4.421, 22.66], [8.861, 7.088, 23.761], [5.364, 1.838, 23.763], [3.615, 0.541, 24.134], [10.49, 8.558, 19.111], [1.858, 0.583, 22.184], [5.303, 4.756, 18.456], [3.646, 4.645, 20.584], [7.112, 9.676, 22.666], [9.357, 6.214, 16.64], [10.194, 2.377, 16.841], [2.502, 5.038, 18.503], [8.863, 1.837, 23.768], [3.763, 7.178, 20.076], [10.533, 7.214, 20.552], [7.117, 0.543, 24.142], [0.418, 4.935, 17.205], [3.715, 0.481, 18.242], [10.308, 3.394, 18.646], [2.018, 0.668, 13.424], [10.54, 9.955, 20.6], [6.022, 9.678, 18.527], [7.08, 4.238, 13.315], [7.746, 0.034, 16.532], [2.668, 7.585, 12.838], [8.35, 7.935, 16.071], [6.169, 7.143, 17.706], [10.057, 3.267, 14.101], [9.608, 9.447, 14.664], [7.163, 7.255, 20.274], [1.963, 6.179, 16.961], [3.529, 5.444, 16.119], [3.843, 3.809, 14.305], [8.835, 9.84, 18.72], [5.519, 1.087, 15.64], [8.929, 0.681, 20.112], [3.377, 2.008, 20.338], [7.346, 8.795, 17.568], [3.571, 10.01, 14.954]]}, "run_times": ["melt and quench of 2 cells with the learned potential PET-MAD, 64 runs (164 atoms): 2,117 to 5,622 s each on 4 vCPUs (AMD EPYC, Intel Xeon).", "r²SCAN relaxation, 128 runs (164 atoms): 115 to 777 s each on 16 vCPUs (AMD EPYC, Intel Xeon).", "HSE06 single point, 4 runs (164 atoms): 643 to 810 s each on 16 vCPUs (AMD EPYC)."]}